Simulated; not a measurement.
{"formula": "KZnAuSe2", "space_group": "Cmme", "property": "effective masses", "method": {"name": "r²SCAN+rVV10 without spin–orbit coupling or phonons, as the bare bands' conductivity masses, averaged over each edge's carriers at 300 K", "program": "The DFT code and BoltzTraP2 26.3.1", "known_error": "In our tests against HSE06 with spin–orbit coupling, r²SCAN's mean masses were 8% off for the electrons of 12 semiconductors and 13% off for the holes of nine, which were mostly too light."}, "notes": ["A carrier's mass is the harmonic mean over directions.", "The distance to the next band is the least at one k-point, among the states within 0.1 eV of the edge.", "Spin–orbit coupling on its heavy atoms can change the masses markedly.", "The remaining notes are on the crystal's structure and ground state.", "The gap in r²SCAN+rVV10 is typically 20 to 30% too narrow, by our tests."], "values": {"electron_mass_mₑ": 0.38, "electron_masses_by_direction_mₑ": {"along b": 0.25, "along a": 0.42, "along c": 0.69}, "electron_density_of_states_mass_mₑ": 0.41, "effective_density_of_conduction_states_at_300_K_per_cm3": 6.6e+18, "conduction_bottom_at": "Γ", "distance_to_the_next_conduction_band_eV": 0.55, "hole_mass_mₑ": 0.42, "hole_masses_by_direction_mₑ": {"along a": 0.16, "along b": 1.9, "along c": 2.1}, "hole_density_of_states_mass_mₑ": 0.86, "effective_density_of_valence_states_at_300_K_per_cm3": 2e+19, "valence_top_at": "Γ", "distance_to_the_next_valence_band_eV": 0.8}, "structure": {"cell": {"a": 6.025, "b": 13.279, "c": 6.503}, "sites": [["K", "4g", 0, 0.25, 0.2579], ["Zn", "4a", 0.25, 0, 0], ["Au", "4d", 0, 0, 0.5], ["Se", "8m", 0, 0.1115, 0.7978]], "relaxed_in": "r²SCAN+rVV10", "starting_structure": "a calculated one, made by putting other elements into a structure from the Materials Project or the Crystallography Open Database and relaxing it with the learned potential PET-OMat"}, "ground_state": {"method": "r²SCAN+rVV10", "program": "dft", "energy_above_hull_meV_per_atom": 30, "magnetic_order": "none"}, "run_times": {"this_property": ["r²SCAN+rVV10 single point with band energies (10 atoms, 36 k-points, bands at 42 k-points): 23 s on 4 vCPUs (Intel Xeon).", "r²SCAN+rVV10 single point with band energies, 5 runs (10 atoms, 36 k-points): from 8 s (bands at 257 k-points) to 25 s (bands at 177 k-points) on 16 vCPUs, summing to 86 s.", "BoltzTraP2, band interpolation and Boltzmann transport (10 atoms, 3 bands, 704 irreducible k-points): 17 s on 4 vCPUs (AMD EPYC).", "Together these used 26 vCPU-minutes."]}}